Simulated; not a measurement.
{"formula": "Cs", "space_group": "Im-3m", "property": "relaxed structure and ground state", "method": {"name": "r²SCAN", "program": "dft", "in_general": "The crystal is relaxed with density functional theory in a plane-wave PAW code, using r²SCAN, a meta-GGA functional, with spin. DFT starts from a learned potential's guess (PET-MAD or PET-OMat) where that lies near the starting structure, and from the starting structure too where the guess goes far. A few collinear magnetic orders are tried wherever a moment survives, and the relaxation keeps the starting symmetry unless such an order lowers it. All this is at 0 K, for perfectly ordered crystals, without zero-point energy, spin–orbit coupling, a Hubbard U or long-range dispersion forces."}, "structure": {"cell": {"a": 6.276}, "sites": [["Cs", "2a", 0, 0, 0]], "relaxed_in": "r²SCAN", "starting_structure": "a measured one from the Crystallography Open Database", "before_relaxation": {"space_group": "Im-3m", "cell": {"a": 6.067}, "sites": [["Cs", "2a", 0, 0, 0]]}}, "values": {"volume_Å3_per_atom": 123.58, "density_g_per_cm3": 1.79, "formation_energy_eV_per_atom": 0.001, "cohesive_energy_eV_per_atom": 0.68, "band_gap_eV": 0.0, "magnetic_order": "none"}, "measured": ["Measured at 78 K: a = 6.067 Å (Barrett, Acta Crystallographica, 1956; COD 9011011). The relaxed volume is 10.7% larger."], "notes_on_the_results": {"notes": ["Relaxed Cs: space group Im-3m, 1 atom in the primitive cell, 123.58 Å³ per atom, 1.79 g/cm³", "Neighbours: Cs has 8 Cs at 5.43 Å [cube].", "Formation energy: 0.001 eV per atom, from bcc Cs (space group Im-3m).", "Magnetism: no moments survive from a start with parallel spins. The first, coarse run had moments, which died in the relaxation.", "Band gap (r²SCAN): none, so it is a metal. The density of states at the Fermi level, averaged over about 0.1 eV, is 1.19 per eV per atom."]}, "run_times": {"this_calculation": ["r²SCAN single point (1 atom, 5×5×5 k-mesh, spin-polarised): 4 s on 4 vCPUs (AMD EPYC).", "r²SCAN relaxation, 3 runs (1 atom): from 6 s (12×12×12 k-mesh, 2 steps) to 23 s (10×10×10 k-mesh, spin-polarised, 6 steps) on 4 vCPUs (AMD EPYC), summing to 51 s.", "r²SCAN single point with band energies (1 atom, 7×7×7 k-mesh, bands at 72 k-points): 5 s on 4 vCPUs (AMD EPYC).", "Together these used 4.0 vCPU-minutes."]}}